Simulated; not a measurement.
{"formula": "ZnAl10O16", "space_group": "R3m", "property": "point defect", "of": {"defect": "interstitial Al"}, "method": {"name": "HSE06 supercell at one k-point, with the atoms held where r²SCAN left them after a search in PBEsol, and corrected for its size", "program": "VASP 6.6.1, with our DFT code for the band gap and the permittivities, and pydefect 0.10.1 for the correction"}, "notes": ["Charges from +3 to +1 were calculated, in a supercell of 81 atoms whose images lie 9.6 Å apart. There, at one mean-value k-point, away from Γ, VASP relaxed six defect structures with PBEsol, and then, with r²SCAN, the best at each charge that the defect held. A relaxation stops, often at its first step in the second functional, once it is predicted to gain under 4 meV more in the first or 8 meV in the second, and that gain is counted. One that runs out of steps may have up to 50 meV left. The size correction (after Kumagai and Oba) uses a static permittivity of 8.4 to 8.6 by axis.", "But for a few atoms, the crystal's cell is nearly 2 copies of a smaller one. The smaller cell's bands and phonon branches are folded into this one's zone, so a gap may be direct, or a state or mode lie at Γ, only by that folding.", "Only its likeliest places were calculated, so a lower one may have been missed. Only the nearest neighbours are listed, so longer bonds may be left out.", "The remaining notes are on the crystal's structure and ground state.", "The gap in r²SCAN is typically 20 to 30% too narrow, by our tests."], "caution": "Some of these results are doubtful; see the notes after them.", "structure": {"cell": {"a": 5.656, "c": 27.116}, "sites": [["Zn", "3a", 0, 0, 0.0002], ["Al", "3a", 0, 0, 0.1185], ["Al", "3a", 0, 0, 0.3118], ["Al", "3a", 0, 0, 0.5001], ["Al", "3a", 0, 0, 0.6213], ["Al", "9b", 0.1615, 0.8385, 0.8895], ["Al", "9b", 0.1686, 0.8314, 0.3968], ["O", "3a", 0, 0, 0.1874], ["O", "3a", 0, 0, 0.4344], ["O", "3a", 0, 0, 0.6878], ["O", "3a", 0, 0, 0.9273], ["O", "9b", 0.1542, 0.8458, 0.2676], ["O", "9b", 0.165, 0.835, 0.7629], ["O", "9b", 0.166, 0.834, 0.5237], ["O", "9b", 0.1875, 0.8125, 0.0217]], "relaxed_in": "r²SCAN", "starting_structure": "a calculated one from the Materials Project"}, "values": {"host_band_gap_eV": 6.41, "stable_charges": null, "transition_levels": [{"charges": "+3/+2", "above_valence_band_eV": null, "below_conduction_band_eV": null}, {"charges": "+2/+1", "above_valence_band_eV": null, "below_conduction_band_eV": null}, {"charges": "+1/0", "above_valence_band_eV": null, "below_conduction_band_eV": null}]}, "ground_state": {"method": "r²SCAN", "program": "our DFT code", "energy_above_hull_meV_per_atom": 29, "magnetic_order": "none"}, "notes_on_the_results": {"notes": ["VASP then ran HSE06 on two of the defect's structures and on the perfect cell, with the atoms held. Those are the states that were stable in r²SCAN or might become so, and the hybrid hasn't tested any other charge. The valence-band top is the perfect cell's highest level, moved by r²SCAN's step from its k-point to the true top, and the gap of 6.4 eV is HSE06's by our DFT code.", "As the Fermi level rises through the gap, the defect's charge seems to go from +3 to +2, then +1, then 0. (+3/+2) isn't settled: at a charge of +2, no state was found that holds its electron, but with a calculated band mass of 0.41 free-electron masses that would be bound too tightly for a hydrogen-like model. (+2/+1) isn't settled: at a charge of +2, no state was found that holds its electron, but with a calculated band mass of 0.41 free-electron masses that would be bound too tightly for a hydrogen-like model. (+1/0) isn't settled: at a charge of +1, a further electron may well be held like the one before it, but this method can't show by how much. It isn't known whether the defect can turn negative.", "Counting from the valence-band top, the study from r²SCAN's energies, in the same gap, has (+3/+2) not settled; (+2/+1) not settled; (+1/0) not settled. Not all of that study's levels are settled.", "At a charge of +3, it has 6 O at 1.90 Å.", "In HSE06 some of the charge is in a band at a charge of +2, so that state is left out.", "These further numbers aren't settled. A state at a charge of +2 isn't counted, since some of the charge is in a band. If it is counted, then by HSE06's own states, at +3 and +2, (+3/+2) lies 0.45 eV below the conduction-band bottom. The energy of so spread an electron depends on the cell. At its one k-point, the perfect crystal's lowest empty level lies 0.76 eV above the conduction-band bottom, and the electron gains up to 0.17 eV by exchange with itself.", "HSE06 often makes so wide a gap too narrow, by a few tenths of an eV or, in the widest, by over 2 eV, so levels may lie further from one edge or both than is given, and one just inside the true gap may be missed."], "on_the_method": {"known_error": "This sort of defect wasn't checked systematically, but donors' levels deeper than 0.1 eV were 0.3 eV from measured ones on average, and anion vacancies' 0.5 eV."}}, "run_times": {"this_property": ["Our DFT code, r²SCAN single point (27 atoms, 32 k-points): 10 s on 4 vCPUs (Intel Xeon Platinum 8488C).", "Our DFT code, HSE06 single point with band energies (27 atoms, 25 k-points, bands at 1 k-point): 41 s on 16 vCPUs (AMD EPYC).", "Our DFT code, r²SCAN single point with band energies (27 atoms, 108 k-points, bands at 4 k-points): 18 s on 4 vCPUs (AMD EPYC).", "Our DFT code, r²SCAN DFPT Γ-point phonons, permittivity and Born charges with their ground state (27 atoms, 32 k-points, further k-points of its own for the field's response): 43 s on 16 vCPUs (AMD EPYC).", "pydefect, finite-size charge corrections, 9 runs: 2 to 3 s each on 4 vCPUs (AMD EPYC), summing to 19 s.", "Its runs, timed or not, include those on the perfect crystal, and the semilocal search for the defect's structures."]}}